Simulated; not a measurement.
{"formula": "Pd(AsF6)Br", "space_group": "P1", "property": "spin–orbit splittings at the band edges", "method": {"name": "r²SCAN with spin–orbit coupling", "program": "dft", "known_error": "In our tests on 11 semiconductors with no atom heavier than tellurium, r²SCAN's split-off energies were typically 5% under the measured ones (in Carrier and Wei, arXiv:cond-mat/0403409), while its gaps are usually too narrow, and its spin splittings have had only one test against measurement (Sakano et al., arXiv:1205.3005)."}, "notes": ["The bands, and so the gap, were made self-consistent with spin–orbit coupling, with no atom moved.", "Coordinates of k are in the reciprocal axes of the conventional cell."], "caution": "Some of these results are doubtful; see the notes after them.", "values": {"r²SCAN_gap_without_the_coupling_eV": 0.28, "r²SCAN_gap_with_the_coupling_eV": 0.26, "valence_top_at": "near k = (0.49, −0.23, 0.04)", "conduction_bottom_at": "near k = (0, 0.52, −0.46)", "valence_spin_splitting_meV": 10, "conduction_spin_splitting_meV": 6, "conduction_spin_splitting_coefficient_α_eV_Å": 0.6}, "structure": {"cell": {"a": 4.672, "b": 5.031, "c": 6.169, "alpha": 101.35, "beta": 90.06, "gamma": 103.2}, "sites": [["Pd", "1a", 0, 0, 0], ["As", "1a", 0.9807, 0.4736, 0.5078], ["Br", "1a", 0.4732, 0.8816, 0.0449], ["F", "1a", 0.0633, 0.1659, 0.3379], ["F", "1a", 0.103, 0.3787, 0.7392], ["F", "1a", 0.3261, 0.6609, 0.4771], ["F", "1a", 0.6368, 0.2888, 0.5459], ["F", "1a", 0.8555, 0.5563, 0.2725], ["F", "1a", 0.9075, 0.789, 0.6722]], "relaxed_in": "r²SCAN+rVV10", "starting_structure": "a calculated one from the Alexandria database"}, "ground_state": {"method": "r²SCAN+rVV10", "program": "dft", "energy_above_hull_meV_per_atom": 92, "magnetic_order": "none"}, "notes_on_the_results": {"notes": ["r²SCAN's gap with the coupling, 0.26 eV, is well under HSE06's with spin–orbit coupling, 1.38, which can make the spin splittings many times too large.", "Without the coupling, neither edge is a threefold level that lies clear of the other bands, so no split-off energy is given.", "Spins at the valence edge: the band's two branches lie 9.6 meV apart. The edge is a valley away from the k-points at which time reversal makes them meet, so it has no linear coefficient. Of such points the band comes nearest to the edge at the zone-boundary point k = (0.5, 0, 0), 4.9 meV lower, near which its branches part by 2αk, with α of 0.06 eV Å roughly along [3 −1 1] and under 0.05 across it.", "Spins at the conduction edge: the band's two branches lie 6.2 meV apart. The edge lies 0.056 Å⁻¹ from the zone-boundary point k = (0, 0.5, −0.5), where time reversal makes them meet, and 1.7 meV lower than the band there. Near that point they part by 2αk, with a linear coefficient α of 0.60 eV Å along [1 0 0], 0.06 roughly along [0 1 2], and next to nothing at right angles to both. The edge's offset is partly in a direction with less splitting, and parts the levels only as 0.005 Å⁻¹ would at the largest α. The spins keep mostly to one axis, roughly along [1 3 3]. Their component along it makes up 99% of their squared length, with each direction of k weighted by its splitting squared. Rashba's pattern makes up 59% of the spins' squared length, with the same weights.", "The remaining notes are on the crystal's structure and ground state.", "In r²SCAN+rVV10, a gap as narrow as this crystal's is often half the real one, or less."]}, "run_times": {"this_property": ["r²SCAN single point (9 atoms, 75 k-points): 14 s on 4 vCPUs (Intel Xeon).", "r²SCAN single point (9 atoms, 280 k-points): 20 s on 16 vCPUs (Intel Xeon).", "r²SCAN single point with band energies (9 atoms, 160 k-points, bands at 468 k-points): 20 s on 16 vCPUs (Intel Xeon).", "r²SCAN single point with band energies (9 atoms, 160 k-points, bands at 39 k-points): 33 s on 4 vCPUs (Intel Xeon).", "r²SCAN+SOC single point with band energies (9 atoms, 120 k-points, with a search for the band edges over many further k-points): 61 s on 16 vCPUs (Intel Xeon).", "Together these used 30 vCPU-minutes."]}}